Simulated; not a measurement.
{"formula": "Cr6NiIr5", "space_group": "Immm", "property": "Bader charges", "method": {"name": "r²SCAN, with Bader's analysis of the density", "program": "our DFT code", "known_error": "In our tests on over 100 crystals, our DFT code's and VASP's mean charges of an element differed by 0.01 e in the median, and by about 0.3 e at most, in perchlorates, where our DFT code's match a calculation with all the electrons."}, "notes": ["Sites are numbered by element in the order of the structure's list, and are given only where an element's atoms differ by 0.05 e or more.", "A Bader charge is not an oxidation state: in a salt it's usually smaller, and in an alloy it also counts how the atoms share the space.", "Our own script averages the atoms' charges, and gives any maximum of the density on a bond between two like atoms of a non-metal or metalloid to those atoms.", "Electrons between the atoms, as in an electride, count as an atom's unless the density has a maximum there.", "The values leave out spin–orbit coupling.", "The remaining notes are on the crystal's structure and ground state.", "r²SCAN puts the magnetic metals Cr, Fe and Co too low in energy beside many of their compounds, so one that has been made can seem unstable, most of all where that element is among its competing phases.", "r²SCAN can give a metal moments that are too large, or that the real one lacks, and can choose the wrong order.", "r²SCAN's large moments on Cr made several metals' volumes over 5% too large in our tests."], "values": {"mean_charges_e": {"Cr": 0.9, "Ni": -0.31, "Ir": -1.02}, "charges_of_unlike_sites_e": {"Ir1": -0.99, "Ir2": -1.11, "Ir3": -0.94}, "mean_basin_volumes_Å3": {"Cr": 9.7, "Ni": 12.1, "Ir": 17.9}}, "structure": {"cell": {"a": 3.795, "b": 7.398, "c": 11.37}, "sites": [["Cr", "4g", 0, 0.2473, 0], ["Cr", "8l", 0, 0.251, 0.3349], ["Ni", "2b", 0, 0.5, 0.5], ["Ir", "2c", 0.5, 0.5, 0], ["Ir", "4i", 0, 0, 0.1608], ["Ir", "4j", 0.5, 0, 0.331]], "relaxed_in": "r²SCAN", "starting_structure": "a calculated one from the Alexandria database"}, "ground_state": {"method": "r²SCAN", "program": "our DFT code", "energy_above_hull_meV_per_atom": 6, "magnetic_order": "antiferromagnetic"}, "run_times": {"this_property": ["Our DFT code, r²SCAN single point with Bader charges (24 atoms, 270 k-points, spin-polarised): 2.2 min on 16 vCPUs (Intel Xeon)."]}}